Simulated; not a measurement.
{"formula": "NiPt2Zn", "space_group": "Pmmm", "property": "magnetic ground state among collinear orders", "method": {"name": "r²SCAN", "program": "dft", "known_error": "On metals of V to Ni other than oxides and halides in our tests, it told rightly whether a magnet has a net moment or is an antiferromagnet in 82 of 96, made strong magnets' net moments 14% too large on average, and gave moments to 13 of 22 that have no magnetic order. Its competing phases and elements may have used any of our builds. Put on one zero, their energies agreed within 0.13 meV per atom in nine of ten, but about one magnetic run in fifty ended in another state."}, "notes": ["The moments are spins alone, and a site's is that within a sphere whose radius is about 0.4 of its atom's shortest bond.", "The values with spin–orbit coupling rest on a further run, with no atom moved and the spins started along c. All the others leave it out.", "Plain r²SCAN's moments in the antiferromagnetic metals that we tested were about right where the measured ones are large, but 1 to 2 μB too high where those are about 2 μB or less. Plain r²SCAN also gives moments, small or large, to many metals that have no magnetic order."], "caution": "Some of these results are doubtful; see the notes after them.", "structure": {"cell": {"a": 2.793, "b": 3.543, "c": 5.531}, "sites": [["Ni", "1a", 0, 0, 0], ["Pt", "2t", 0.5, 0.5, 0.2458], ["Zn", "1c", 0, 0, 0.5]], "relaxed_in": "r²SCAN", "starting_structure": "a calculated one from the Alexandria database"}, "values": {"magnetic_order": "antiferromagnetic", "kind_of_order_is_decided_in_this_method": false, "net_moment_μB_per_formula_unit": 0.0, "site_moments_μB": {"Ni": [1.05, -1.05]}, "with_spin_orbit": {"sizes_of_spin_moments_μB": {"Ni": 1.04}}, "without_it_on_the_same_k_points": {"sizes_of_spin_moments_μB": {"Ni": 1.06}}, "list_of_orders": [{"order": "the ground state's order (spins opposed in all of the Ni–Ni pairs at 2.79 Å, all at 3.53 Å and none at 5.55 Å)", "energy_meV_per_magnetic_atom": -4.7}, {"order": "parallel spins", "energy_meV_per_magnetic_atom": 0}, {"order": "spins opposed in all of the Ni–Ni pairs at 2.79 Å, all at 3.53 Å and half at 5.55 Å", "energy_meV_per_magnetic_atom": 9.5}, {"order": "spins opposed in all of the Ni–Ni pairs at 2.79 Å, all at 3.53 Å and all at 5.55 Å", "energy_meV_per_magnetic_atom": 22}]}, "ground_state": {"method": "r²SCAN", "program": "dft", "energy_above_hull_meV_per_atom": 22}, "notes_on_the_results": {"notes": ["By their coarse meshes of k-points, the list's energies can be several meV off.", "Another structure of this formula, one from Alexandria in space group Cmmm, lies 16 meV per atom below the crystal.", "The magnetic order is undecided, since the lowest states are too close to rank with confidence. One of them has a net moment of 1.3 μB per formula unit, and the values are for another. Spins are opposed in all of the Ni–Ni pairs at 2.79 Å and in all at 3.54 Å. The spins form alternating (110) layers, 2.2 Å apart.", "This is the lowest state found from 11 collinear starts. The list's distances and energies, per Ni, are from rougher runs with fewer k-points, on the structure relaxed from parallel spins. With the two compared states relaxed and with the full k-points, this state lies 3.7 meV per Ni below parallel spins. The list leaves out further states, from +27 up."]}}